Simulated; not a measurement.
{"material": "P-6m2 WC(10-11) on R-3m Sb(0001)", "family": "joints between two conductors", "design": {"substrate": "Sb", "film": "WC", "fit": 1}, "method": "One abrupt interface between two stoichiometric slabs in vacuum, at 0 K, with the film strained to the substrate. Indices are on the axes of each space group's standard setting. Each crystal was relaxed beforehand in r²SCAN+rVV10 in VASP. The learned potential PET-MAD ranked its faces and endings, and with D3 chose the arrangement, and but for magnetic metals and some other magnets set the film's thinning and inner displacements and each slab's far face, which DFT holds as they are. r²SCAN+rVV10 in our DFT code (PAW, 480 eV, dipole correction) relaxed up to 6 Å on each side of the interface, and the same atoms of each slab alone, for up to three pairs of endings. The values are those of the pair with the highest work of separation less the cost of its two cuts, which is the potential's less what the bare slabs gain in DFT.", "check_against_measurements": {"summary": "The works were compared with published values for 30 pairs. The 6 pairs of solid elements, whose values rest on estimated surface energies, were 0.27 J/m² off (root mean square), but the 24 of a metal on a carbide, nitride or boride, mostly measured as liquid drops and then raised by 28% (the median by which the solid metals' calculated surface energies exceed their liquids' measured surface tensions), were 1.3 J/m² too high on average, and their differences hardly beat predicting none (1.15 against 1.26 J/m²). The work functions of 41 faces, nearly all of elements, were 0.31 eV off, and 0.11 eV too low on average. Works between other compounds, and the distance, are unchecked. About a fifth of the library was added after this comparison: most of its magnets, ordered alloys and semimetals, every crystal of over 24 atoms, and those with Pr, Nd or a noble gas.", "properties": {"work of separation": {"bar": "missed, with an error in a change of 1.18 J/m², against a bar of 0.45 and 1.44 for predicting no change", "least_change_taken_as_resolved": "1.45 J/m²"}, "contact potential": {"bar": "missed, with an error in a change of 0.41 eV, against a bar of 0.30 and 0.82 for predicting no change", "least_change_taken_as_resolved": "0.45 eV"}}}, "warnings": ["Nothing tests how far the two crystals would react in time, or whether this interface could be grown. Other faces, endings or oxygen contents can give very different values."], "caution": "Some of these results are doubtful; see the notes after them.", "substrate": {"formula": "Sb", "space_group": "R-3m", "lattice_lengths_A": [4.33, 4.33, 11.337], "face": "(0001)", "cells_in_the_ending": 1, "outer_planes_before_relaxing": "Sb, Sb at 1.5 Å", "bare_work_function_eV": 4.25}, "film": {"formula": "WC", "space_group": "P-6m2", "lattice_lengths_A": [2.905, 2.905, 2.833], "face": "(10-11)", "cells_in_the_ending": 1, "outer_planes_before_relaxing": "W, C at 0.3 Å, W at 1.9 Å, C at 2.2 Å", "on_the_relaxed_bare_face": "each element's outermost atom lies at a depth of 0.0 Å for W and 0.3 Å for C", "note": "The lattice lengths are the unstrained crystal's, and the bare levels the strained film's.", "bare_work_function_eV": 4.22}, "fit": "6 cells of WC(10-11) on 4 of Sb(0001), with [10-1-2] along [10-10], in 64.9 Å² and 116 atoms; the film is strained by −0.6% and −1.0% in the plane and +0.5% along its normal", "values": {"work_of_separation_J_per_m2": 1.9, "shortest_distance_across_A": 2.67, "contact_potential_eV": -0.03}, "standard_errors": {}, "definitions": {"work_of_separation_J_per_m2": "The energy to part the interface into two relaxed slabs, with the film still strained.", "shortest_distance_across_A": "The shortest distance between an atom of the substrate and one of the film.", "contact_potential_eV": "The film's work function less the substrate's, on the bare faces that join."}, "search": ["the learned potential PET-MAD, with D3's dispersion, relaxed 32 placings, and has a work of separation of 2.12 J/m² for this one", "Sb ends, before relaxing and in one cell of its face, in Sb, Sb at 1.5 Å", "WC ends, before relaxing and in one cell of its face, in W, C at 0.3 Å, W at 1.9 Å, C at 2.2 Å"], "other_endings": [], "bonding": "shortest distance across 2.67 Å (C–Sb, the film's atom first); contacts within 1.17 times their covalent radii and 0.7 Å of both atoms' shortest: W–Sb 24.6 per nm² at 2.82–3.07 Å", "structure": {"cell_A": [[0.0, 7.499, 0.0], [-8.659, 0.0, 0.0], [0.0, 0.0, 40.32]], "symbols": "Sb Sb Sb Sb Sb Sb Sb Sb Sb Sb Sb Sb Sb Sb Sb Sb Sb Sb Sb Sb Sb Sb Sb Sb Sb Sb Sb Sb Sb Sb Sb Sb C W C W C W C W C W C W C W C W C W C W C W C W C W C W C W C W C W C W C W C W C W C W C W C W C W C W C W C W C W C W C W C W C W C W C W C W C W C W C W C W C W C W", "substrate_atoms": 32, "positions_from_the_learned_potential_A": [[-4.33, 0.01, 6.75], [-2.16, 1.25, 8.25], [-4.32, 2.5, 10.57], [-2.16, 3.75, 12.06], [-2.16, 1.25, 14.33], [-4.28, 2.52, 15.84], [-4.81, 0.07, 19.44], [-2.02, 1.27, 19.89], [-6.49, 3.75, 6.75], [-4.33, 5.0, 8.25], [-6.49, 6.25, 10.57], [-4.33, 7.5, 12.06], [-4.33, 5.0, 14.33], [-6.54, 6.27, 15.83], [-6.02, 3.84, 19.44], [-3.33, 4.99, 20.01], [-8.66, 0.01, 6.75], [-6.49, 1.25, 8.25], [-8.65, 2.5, 10.57], [-6.49, 3.75, 12.06], [-6.49, 1.25, 14.33], [-0.01, 2.35, 15.9], [-0.19, 0.07, 17.77], [-7.47, 1.25, 20.0], [-2.16, 3.75, 6.75], [-8.66, 5.0, 8.25], [-2.16, 6.25, 10.57], [-0.0, 7.5, 12.06], [-8.66, 5.0, 14.33], [-2.15, 6.09, 15.91], [-1.98, 3.82, 17.77], [-0.14, 5.03, 19.88], [-0.37, 4.26, 33.57], [-7.58, 5.81, 33.28], [-0.36, 6.33, 31.71], [-0.36, 4.19, 31.42], [-7.58, 4.7, 29.81], [-0.36, 6.29, 29.5], [-7.58, 6.8, 27.92], [-7.58, 4.65, 27.6], [-0.36, 5.15, 26.02], [-7.58, 6.76, 25.71], [-7.57, 3.51, 24.11], [-0.36, 5.12, 23.8], [-7.58, 5.64, 22.27], [-6.12, 7.24, 21.92], [-1.81, 0.51, 33.57], [-0.36, 2.06, 33.28], [-1.81, 2.58, 31.71], [-1.81, 0.44, 31.42], [-0.36, 0.95, 29.81], [-1.81, 2.54, 29.5], [-0.36, 3.05, 27.92], [-0.36, 0.9, 27.6], [-1.81, 1.4, 26.02], [-0.36, 3.01, 25.71], [-0.36, 7.26, 24.1], [-1.81, 1.37, 23.8], [-0.36, 1.88, 22.31], [-7.57, 3.47, 21.9], [-3.25, 4.26, 33.57], [-1.8, 5.81, 33.28], [-3.25, 6.33, 31.71], [-3.25, 4.19, 31.42], [-1.81, 4.7, 29.81], [-3.25, 6.29, 29.5], [-1.81, 6.8, 27.92], [-1.81, 4.65, 27.6], [-3.25, 5.15, 26.02], [-1.81, 6.76, 25.71], [-1.8, 3.51, 24.1], [-3.25, 5.12, 23.81], [-1.8, 5.63, 22.31], [-0.37, 7.24, 21.91], [-4.7, 0.51, 33.57], [-3.25, 2.06, 33.28], [-4.69, 2.58, 31.71], [-4.69, 0.44, 31.42], [-3.25, 0.95, 29.81], [-4.69, 2.54, 29.5], [-3.25, 3.05, 27.92], [-3.25, 0.9, 27.6], [-4.69, 1.4, 26.02], [-3.25, 3.01, 25.71], [-3.25, 7.26, 24.11], [-4.69, 1.37, 23.8], [-3.25, 1.89, 22.27], [-1.79, 3.49, 21.91], [-6.14, 4.26, 33.57], [-4.69, 5.81, 33.28], [-6.14, 6.33, 31.71], [-6.14, 4.19, 31.42], [-4.69, 4.7, 29.81], [-6.14, 6.29, 29.5], [-4.69, 6.8, 27.92], [-4.69, 4.65, 27.6], [-6.14, 5.15, 26.02], [-4.69, 6.76, 25.71], [-4.7, 3.5, 24.13], [-6.14, 5.12, 23.8], [-4.7, 5.62, 22.3], [-3.26, 7.21, 21.9], [-7.58, 0.51, 33.57], [-6.13, 2.06, 33.28], [-7.58, 2.58, 31.71], [-7.58, 0.44, 31.42], [-6.14, 0.95, 29.81], [-7.58, 2.54, 29.5], [-6.14, 3.05, 27.92], [-6.14, 0.9, 27.6], [-7.58, 1.4, 26.02], [-6.14, 3.01, 25.71], [-6.13, 7.25, 24.13], [-7.58, 1.37, 23.81], [-6.13, 1.87, 22.3], [-4.7, 3.49, 21.92]], "relaxed_positions_A": [[-4.33, 0.01, 6.75], [-2.16, 1.25, 8.25], [-4.32, 2.5, 10.57], [-2.16, 3.75, 12.06], [-2.16, 1.25, 14.33], [-4.3, 2.51, 15.85], [-4.81, 0.06, 19.43], [-2.1, 1.26, 19.98], [-6.49, 3.75, 6.75], [-4.33, 5.0, 8.25], [-6.49, 6.25, 10.57], [-4.33, 7.5, 12.06], [-4.33, 5.0, 14.33], [-6.52, 6.26, 15.85], [-6.02, 3.81, 19.43], [-3.36, 4.97, 20.07], [-8.66, 0.01, 6.75], [-6.49, 1.25, 8.25], [-8.65, 2.5, 10.57], [-6.49, 3.75, 12.06], [-6.49, 1.25, 14.33], [-0.01, 2.38, 15.92], [-0.33, 0.13, 17.88], [-7.46, 1.22, 20.07], [-2.16, 3.75, 6.75], [-8.66, 5.0, 8.25], [-2.16, 6.25, 10.57], [0.0, 7.5, 12.06], [-8.66, 5.0, 14.33], [-2.15, 6.13, 15.92], [-1.84, 3.88, 17.88], [-0.07, 5.01, 19.98], [-0.36, 4.24, 33.6], [-7.58, 5.79, 33.31], [-0.36, 6.32, 31.74], [-0.36, 4.17, 31.45], [-7.58, 4.68, 29.84], [-0.36, 6.28, 29.53], [-7.58, 6.78, 27.95], [-7.58, 4.63, 27.63], [-0.36, 5.13, 26.05], [-7.58, 6.73, 25.75], [-7.58, 3.47, 24.16], [-0.36, 5.08, 23.85], [-7.58, 5.59, 22.32], [-6.13, 7.16, 22.0], [-1.81, 0.49, 33.6], [-0.36, 2.04, 33.31], [-1.81, 2.57, 31.74], [-1.81, 0.42, 31.45], [-0.36, 0.93, 29.84], [-1.8, 2.53, 29.53], [-0.36, 3.03, 27.95], [-0.36, 0.88, 27.63], [-1.8, 1.38, 26.05], [-0.36, 2.98, 25.75], [-0.36, 7.23, 24.15], [-1.81, 1.33, 23.85], [-0.36, 1.83, 22.36], [-7.57, 3.41, 21.98], [-3.25, 4.24, 33.6], [-1.8, 5.79, 33.31], [-3.25, 6.32, 31.74], [-3.25, 4.17, 31.45], [-1.81, 4.68, 29.84], [-3.25, 6.28, 29.53], [-1.8, 6.78, 27.95], [-1.8, 4.63, 27.63], [-3.25, 5.13, 26.05], [-1.8, 6.73, 25.75], [-1.8, 3.48, 24.15], [-3.25, 5.07, 23.85], [-1.8, 5.58, 22.36], [-0.38, 7.19, 21.98], [-4.69, 0.49, 33.6], [-3.25, 2.04, 33.31], [-4.69, 2.57, 31.74], [-4.69, 0.42, 31.45], [-3.25, 0.93, 29.84], [-4.69, 2.53, 29.53], [-3.25, 3.03, 27.95], [-3.25, 0.88, 27.63], [-4.69, 1.38, 26.05], [-3.25, 2.98, 25.75], [-3.25, 7.22, 24.16], [-4.69, 1.32, 23.85], [-3.25, 1.84, 22.32], [-1.79, 3.44, 21.98], [-6.14, 4.24, 33.6], [-4.69, 5.79, 33.31], [-6.13, 6.32, 31.74], [-6.14, 4.17, 31.45], [-4.69, 4.68, 29.84], [-6.13, 6.28, 29.53], [-4.69, 6.78, 27.95], [-4.69, 4.63, 27.63], [-6.13, 5.13, 26.05], [-4.69, 6.73, 25.75], [-4.7, 3.46, 24.16], [-6.13, 5.07, 23.85], [-4.69, 5.56, 22.33], [-3.26, 7.16, 21.98], [-7.58, 0.49, 33.6], [-6.13, 2.04, 33.31], [-7.58, 2.57, 31.74], [-7.58, 0.42, 31.45], [-6.14, 0.93, 29.84], [-7.58, 2.53, 29.53], [-6.13, 3.03, 27.95], [-6.13, 0.88, 27.63], [-7.58, 1.38, 26.05], [-6.13, 2.98, 25.75], [-6.13, 7.21, 24.16], [-7.58, 1.33, 23.85], [-6.13, 1.81, 22.33], [-4.69, 3.41, 22.0]], "largest_force_eV_per_A": 0.064}, "notes_on_the_results": {"warnings": ["Sb has few states at its Fermi level, which its faces, strain or doping can therefore move, and it's calculated without spin–orbit coupling.", "The joined cell has rearranged, moving an atom of Sb in Sb by 1.4 Å, and another search could end elsewhere."]}, "run_times": ["structure search with the learned potential PET-MAD and D3 (116 atoms): 171 s on 16 vCPUs (AMD EPYC).", "r²SCAN+rVV10 relaxation of a slab in our DFT code, 3 runs (32 to 116 atoms): 28 to 328 s each on 16 vCPUs (AMD EPYC).", "r²SCAN+rVV10 single point of a slab in our DFT code (116 atoms): 311 s on 60 vCPUs (Intel Xeon).", "r²SCAN+rVV10 single point of a slab in our DFT code, 2 runs (32 to 84 atoms): 88 to 229 s each on 16 vCPUs (AMD EPYC)."]}